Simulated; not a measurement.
{"formula": "CaCo(AsO4)(OH)", "space_group": "P2_12_12_1", "property": "electric field gradients and quadrupole couplings", "method": {"name": "r²SCAN+U (U = 2.3 eV on Co)", "program": "dft", "known_error": "In our tests on 74 crystals, none a known magnet or with a U, 83 quadrupole couplings lay typically 10% from the measured ones, but small ones can be far off, and in four salts with nearly degenerate d orbitals Fe's Mössbauer splittings were mostly 1.6 to 3 times too large."}, "notes": ["The gradients are for atoms at rest. Vzz is the tensor's principal value of largest size. A coupling is the size of eQVzz/h, for the isotope's tabulated quadrupole moment Q (Stone, IAEA, INDC(NDS)-0833, 2021). A site's number counts its element's sites in the structure's order.", "The gradients are those of the magnetic state, whose order, uneven filling of the orbitals or slight distortion can give a site a gradient or an asymmetry that the structure's symmetry forbids. Where it makes a site's atoms differ, the largest is given. An NQR line leaves out the hyperfine field of that order, which would split it.", "Our tests had no ²H. Where water or a CH₃, NH₃ or NH₄ group turns, a measured coupling is an average, and can be far smaller.", "The remaining notes are on the crystal's structure and ground state.", "In our tests on oxides, the gap in r²SCAN with a U missed measured ones by 0.5 eV on average, and was about as often too wide as too narrow.", "r²SCAN+U can choose the wrong magnetic order, or give one to a crystal that really has none."], "caution": "The crystal's structure or ground state is in some doubt; see the notes after the results.", "structure": {"cell": {"a": 5.929, "b": 7.502, "c": 8.976}, "sites": [["Ca", "4a", 0.0235, 0.1299, 0.3296], ["Co", "4a", 0.2445, 0.2586, 0.9938], ["H", "4a", 0.0179, 0.9879, 0.0235], ["As", "4a", 0.0175, 0.6209, 0.821], ["O", "4a", 0.0057, 0.1024, 0.0746], ["O", "4a", 0.0105, 0.9457, 0.5584], ["O", "4a", 0.0921, 0.7894, 0.9362], ["O", "4a", 0.2316, 0.149, 0.7697], ["O", "4a", 0.2423, 0.6019, 0.7049]], "relaxed_in": "r²SCAN+U (U = 2.3 eV on Co)", "starting_structure": "a measured one from the Crystallography Open Database"}, "values": {"sites": {"Ca": {"Vzz_1e21_V_per_m2": -3.3, "asymmetry": 0.25, "isotope": "43Ca", "quadrupole_coupling_size_MHz": 3.26, "highest_NQR_line_MHz": 0.693}, "Co": {"Vzz_1e21_V_per_m2": 9.78, "asymmetry": 0.49, "isotope": "59Co", "quadrupole_coupling_size_MHz": 99.4, "highest_NQR_line_MHz": 20.7}, "H": {"Vzz_1e21_V_per_m2": 3.53, "asymmetry": 0.01, "isotope": "2H", "quadrupole_coupling_size_MHz": 0.244, "highest_NQR_line_MHz": 0.184}, "As": {"Vzz_1e21_V_per_m2": 3.5, "asymmetry": 0.76, "Vzz_axis": "at 65° to its shortest bond (to O)", "isotope": "75As", "quadrupole_coupling_size_MHz": 26.3, "highest_NQR_line_MHz": 14.4}, "O1": {"Vzz_1e21_V_per_m2": 9.46, "asymmetry": 0.13, "isotope": "17O", "quadrupole_coupling_size_MHz": 5.86, "highest_NQR_line_MHz": 1.75}, "O2": {"Vzz_1e21_V_per_m2": 12.9, "asymmetry": 0.18, "isotope": "17O", "quadrupole_coupling_size_MHz": 7.97, "highest_NQR_line_MHz": 2.38}, "O3": {"Vzz_1e21_V_per_m2": 12.3, "asymmetry": 0.07, "isotope": "17O", "quadrupole_coupling_size_MHz": 7.63, "highest_NQR_line_MHz": 2.29}, "O4": {"Vzz_1e21_V_per_m2": 13.3, "asymmetry": 0.05, "isotope": "17O", "quadrupole_coupling_size_MHz": 8.23, "highest_NQR_line_MHz": 2.47}, "O5": {"Vzz_1e21_V_per_m2": 12.9, "asymmetry": 0.19, "isotope": "17O", "quadrupole_coupling_size_MHz": 7.97, "highest_NQR_line_MHz": 2.37}}}, "ground_state": {"method": "r²SCAN+U", "program": "dft", "energy_above_hull_meV_per_atom": 0, "magnetic_order": "antiferromagnetic"}, "notes_on_the_results": {"notes": ["By Löwdin's projections, As's p orbital along the axis of Vzz holds 0.68 electrons, and the two across it 0.67 each on average. These counts move charge from anions to cations, so they compare only between sites with like neighbours, and to about 0.03 electron. In our tests an imbalance of under 0.2 electron followed the gradient poorly.", "The remaining notes are on the crystal's structure and ground state.", "The electrons with a U may settle in several states, and this is the lowest that a search found in this cell."]}, "run_times": {"this_property": ["r²SCAN+U single point with electric field gradients (36 atoms, 120 k-points, spin-polarised): 2.0 min on 16 vCPUs (AMD EPYC).", "r²SCAN+U single point (36 atoms, 120 k-points, spin-polarised): 3.5 min on 16 vCPUs (AMD EPYC).", "Together these used 88 vCPU-minutes."]}}